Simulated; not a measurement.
{"formula": "GdOBr", "space_group": "P4/nmm", "property": "pair of antisites", "of": {"defect": "Br and O on each other's sites", "charge": 0}, "method": {"name": "r²SCAN+rVV10 supercell, relaxed in a fixed cell", "program": "dft", "known_error": "It wasn't checked against measurement; in our tests larger cells changed it by up to 0.52 eV, and may change it by more where the two atoms aren't neighbours or leave their sites."}, "notes": ["Two nearby atoms of unlike elements, from among Br and O, were exchanged in an antiferromagnetic supercell of 60 atoms that repeats every 11.9 Å, and all atoms were relaxed in the fixed cell.", "Only the neutral defect was calculated, though in a crystal with a gap a charged one may cost less.", "The remaining notes are on the crystal's structure and ground state.", "The gap in r²SCAN+rVV10 is typically 20 to 30% too narrow, by our tests.", "r²SCAN+rVV10 can choose the wrong magnetic order, or give one to a crystal that really has none."], "structure": {"origin_choice": 2, "cell": {"a": 3.883, "c": 8.094}, "sites": [["Gd", "2c", 0.25, 0.25, 0.1434], ["O", "2a", 0.75, 0.25, 0], ["Br", "2c", 0.25, 0.25, 0.6596]], "relaxed_in": "r²SCAN+rVV10", "starting_structure": "a calculated one from the Materials Project"}, "values": {"energy_to_exchange_two_nearby_atoms_eV": 6.4}, "ground_state": {"method": "r²SCAN+rVV10", "program": "dft", "energy_above_hull_meV_per_atom": 0, "magnetic_order": "antiferromagnetic"}, "notes_on_the_results": {"notes": ["The pair is Br–O (3.37 Å), whose exchange takes 6.40 eV.", "The mean distance to the atoms that were nearest to each site goes from 3.27 to 2.94 Å with O on Br's site (4 Gd, 3 O and 1 Br, which end at 2.05 to 3.68 Å) and from 2.26 to 2.71 Å with Br on O's site (4 Gd). Those atoms are each site's nearest before the swap, and needn't be so afterwards. The distances that shorten by 0.4 Å or more, to under 3.6 Å, are 1 Gd–O from 3.18 to 2.05 Å, 1 Gd–O from 3.18 to 2.31 Å, 1 Br–Gd from 4.18 to 3.20 Å, 1 Br–Gd from 4.18 to 3.50 Å, 1 Br–O from 3.88 to 3.43 Å and 1 O–O from 3.37 to 2.87 Å. In all, 2 Gd and 2 O move by 0.7 to 1.1 Å.", "The crystal's gap in r²SCAN+rVV10 is 4.21 eV, and the swap leaves 2.0 electrons in it, about 0.3 eV above the valence band. Its empty levels lie down to about 0.1 eV under the conduction band, and further filled levels lie up to about 0.1 eV above the valence band.", "One Br lies 6.4 Å away, about as far as the supercell reaches, yet its bond to one Gd, which is 4.5 Å from the defect, goes from 3.18 to 3.30 Å. So the distortion may be that of the defect and its copies together, and a lone one's may differ. A learned potential (PET-OMat) gave DFT its first guess. It also pushed the atoms around this pair to look for other minima, and the lowest that it reached in that way led DFT to the form that counts. Also relaxed: the same pair from its first guess, 0.24 eV higher."]}, "run_times": {"this_property": ["The learned potential PET-OMat, relaxations of a supercell with an antisite pair (60 atoms, 1 defect position): 45 s on 16 vCPUs (AMD EPYC).", "r²SCAN+rVV10 relaxation in a fixed cell, 3 runs (60 atoms, 2×2×2 k-mesh, spin-polarised): from 85 s (5 steps) to 2.6 min (9 steps) on 16 vCPUs (AMD EPYC), summing to 5.7 min.", "r²SCAN+rVV10 single point, 2 runs (6 atoms, spin-polarised): 17 s (80 k-points) and 25 s (160 k-points) on 4 vCPUs (AMD EPYC).", "r²SCAN+rVV10 single point (60 atoms, 16 k-points, spin-polarised): 69 s on 16 vCPUs (AMD EPYC).", "Together these used 2.1 vCPU-hours.", "Its runs, timed or not, include those on the perfect crystal."]}}